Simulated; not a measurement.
{"formula": "Ag2TeO3", "space_group": "C2/m", "property": "spin–orbit splittings at the band edges", "method": {"name": "r²SCAN with spin–orbit coupling", "program": "dft", "known_error": "In our tests on 11 semiconductors with no atom heavier than tellurium, r²SCAN's split-off energies were typically 5% under the measured ones (in Carrier and Wei, arXiv:cond-mat/0403409), while its gaps are usually too narrow, and its spin splittings have had only one test against measurement (Sakano et al., arXiv:1205.3005)."}, "notes": ["The bands, and so the gap, were made self-consistent with spin–orbit coupling, with no atom moved.", "The crystal has an inversion, which with time reversal keeps every level twofold, so no band's spins are split.", "Coordinates of k are in the reciprocal axes of the conventional cell.", "The remaining notes are on the crystal's structure and ground state.", "r²SCAN+rVV10 puts Cu's and Ag's filled d levels too high, so such a compound's gap is typically 0.8 to 1.5 eV too narrow, and can close."], "caution": "The crystal's structure or ground state is in some doubt; see the notes after the results.", "values": {"r²SCAN_gap_without_the_coupling_eV": 2.09, "r²SCAN_gap_with_the_coupling_eV": 2.06, "valence_top_at": "near k = (0.55, 0.03, −0.15)", "conduction_bottom_at": "near k = (0.17, 0, 0.37)", "valence_spin_splitting_meV": 0, "valence_spin_splitting_coefficient_α_eV_Å": 0, "conduction_spin_splitting_meV": 0, "conduction_spin_splitting_coefficient_α_eV_Å": 0}, "structure": {"cell": {"a": 5.361, "b": 10.263, "c": 8.049, "beta": 92.75}, "sites": [["Ag", "8j", 0.2204, 0.1352, 0.1027], ["Te", "4i", 0.2634, 0, 0.6803], ["O", "4i", 0.0842, 0, 0.312], ["O", "8j", 0.1666, 0.3613, 0.1726]], "relaxed_in": "r²SCAN+rVV10", "starting_structure": "a calculated one from the Open Quantum Materials Database"}, "ground_state": {"method": "r²SCAN+rVV10", "program": "dft", "energy_above_hull_meV_per_atom": 99, "magnetic_order": "none"}, "notes_on_the_results": {"notes": ["Without the coupling, neither edge is a threefold level that lies clear of the other bands, so no split-off energy is given.", "The remaining notes are on the crystal's structure and ground state.", "Another structure of this formula, a measured one (COD 1509697) in space group P2_1/c, lies 57 meV per atom below the crystal."]}, "run_times": {"this_property": ["r²SCAN single point, 2 runs (12 atoms): 9 s (45 k-points) and 18 s (196 k-points) on 4 vCPUs (AMD EPYC).", "r²SCAN single point with band energies (12 atoms, 45 k-points, bands at 110 k-points): 10 s on 16 vCPUs (AMD EPYC).", "r²SCAN single point with band energies, 2 runs (12 atoms, 45 k-points): 12 s (bands at 17 k-points) and 13 s (bands at 28 k-points) on 4 vCPUs (AMD EPYC).", "r²SCAN+SOC single point with band energies (12 atoms, 45 k-points, with a search for the band edges over many further k-points): 14 s on 16 vCPUs (AMD EPYC).", "Together these used 9.9 vCPU-minutes."]}}